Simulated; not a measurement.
{"formula": "TeO2", "space_group": "P4_12_12", "property": "point defect", "of": {"defect": "C on O's site"}, "method": {"name": "r²SCAN supercell at one k-point, searched from several starting structures in PBEsol, corrected for its size, and set against HSE06's band edges", "program": "VASP 6.6.1, with our DFT code for the band edges and the permittivity, and pydefect 0.10.1 for the correction", "known_error": "Twenty-four acceptors' levels were 0.26 eV from measured ones on average, and mostly too deep; formation energies were 0.5 eV off for Schottky and Frenkel pairs, nearly all in halides, and a like calculation of neutral oxygen vacancies was 0.8 eV off."}, "notes": ["The band edges are HSE06's, by our DFT code, 4.2 eV apart. Aligned by the mean electrostatic potential, HSE06's valence-band top lies 0.50 eV below r²SCAN's, and its conduction-band bottom 0.25 eV above r²SCAN's, whose gap is 3.40 eV with the supercell's settings. These values leave out spin–orbit coupling, which narrows the ground state's gap by 0.09 eV. Unless it is said below, a deep level stays put while those edges move, so its depth changes by that edge's shift.", "The remaining notes are on the crystal's structure and ground state.", "The gap in r²SCAN is typically 20 to 30% too narrow, by our tests."], "caution": "Some of these results are doubtful; see the notes after them.", "values": {"stable_charges": null, "transition_levels": null, "formation_energy_with_fermi_level_at_valence_band_top_eV": null, "formation_energy_with_fermi_level_in_mid_gap_eV": null}, "structure": {"cell": {"a": 4.845, "c": 7.704}, "sites": [["Te", "4a", 0.0299, 0.0299, 0], ["O", "8b", 0.1389, 0.262, 0.184]], "relaxed_in": "r²SCAN", "starting_structure": "a calculated one from the Materials Project"}, "ground_state": {"method": "r²SCAN", "program": "our DFT code", "energy_above_hull_meV_per_atom": 0, "magnetic_order": "none"}, "notes_on_the_results": {"notes": ["Charges from +4 to −2 were calculated, in a supercell of 48 atoms whose images lie 9.7 Å apart. There, at one mean-value k-point, away from Γ, VASP relaxed 85 defect structures with PBEsol, and then, with r²SCAN, the best at each charge that the defect held. A relaxation stops, often at its first step in the second functional, once it is predicted to gain under 4 meV more in the first or 8 meV in the second, and that gain is counted. One that runs out of steps may have up to 50 meV left. The size correction (after Kumagai and Oba) uses a static permittivity of 20 to 24 by axis. Each of two sites of O had its own search through the charges. The numbers here are for the site O, on which the defect costs least in PBEsol at a charge of −2.", "The defect's levels aren't settled, since at a charge of +4 the whole cell rearranged. Started from the same rearrangement, the perfect supercell gains nothing that matters in PBEsol, so the rearrangement is the defect's own, and reaches too far for this cell.", "The study goes on without counting those runs of the defect, so none of the numbers below is settled. As the Fermi level rises through the gap, the defect's charge goes from +4 to +2, then −2. (+4/+2) lies 1.65 eV above the valence-band top and 2.51 eV below the conduction-band bottom. It takes more than one electron at once (negative U), and there the charge +3 lies 0.48 eV higher. (+2/−2) isn't settled: at a charge of +1, the search for a trapped electron found only one that has at most a quarter of its orbital on any one atom, and whose depth this method can't give. Such a carrier can still be a small polaron that one atom shares with its neighbours. By r²SCAN or r²SCAN+rVV10, with the self-interaction taken out, most that we examined had over two thirds of their orbital on seven atoms. Whatever that state's energy, the charges +2 and 0 cross 2.39 eV above the valence-band top and 1.77 eV below the conduction-band bottom. The charge of −2 may not be stable at all, since the state at a charge of +1 may lie lower.", "At a charge of −2, it has 3 Te at 2.06 Å, where O had 2 Te at 1.88 to 2.13 Å, and lies 0.4 Å off the site. At a charge of +2, it has 1 O at 1.20 Å and 1 Te at 2.27 Å, where O had 2 Te at 1.88 to 2.13 Å (of which 1 Te is now 2.34 Å away), and lies 0.6 Å off the site, and one O atom has moved 1.6 Å towards the defect's site. At a charge of +4, it has 1 O at 1.13 Å, where O had 2 Te at 1.88 to 2.13 Å (of which 2 Te are now 2.70 to 2.83 Å away), and lies 0.9 Å off the site, and one Te atom has moved 1.1 Å away from the defect's site.", "Formation energy, not settled: 4.72 eV with the Fermi level in mid-gap (−2.72 eV at the valence-band top and 1.68 eV at the conduction-band bottom), under the conditions of growth that favour the defect most, with chemical potentials, counted from the elements at 0 K, of −0.93 eV for C and −1.58 eV for O, in equilibrium with elemental Te and solid CO₂ from the Materials Project. Where the energy is below zero, the defect would form until it had moved the Fermi level.", "At a charge of +3 the defect can capture a hole from the valence-band top, which frees 2.13 eV. Its luminescence isn't settled, since its levels aren't, so these numbers are only for information. The atoms then rearrange, by 20.5 amu^½ Å in mass-weighted distance, and give 1.77 eV to phonons, so the emission peaks at 0.36 eV. Of that relaxation, 0.67 eV is the correction for the cell's size, mostly for the ions' polarisation beyond it. The motion and its forces are only those within the cell. An atom moves by 1.5 Å or more, so that distance is too long if a like site lies nearer. By the forces that set off that motion, the phonons' mean energy is 47 meV, and so the Huang–Rhys factor is 38. That makes the band 0.68 eV wide at half its height in the cold, and 0.80 eV at 300 K. The two states' parabolas cross 0.02 eV up, which is the classical barrier to capture without light. Any error in HSE06's gap passes into these energies. This capture is at the level (+4/+3), 2.13 eV above the valence-band top and 2.03 eV below the conduction-band bottom. That isn't among the levels above, since the state at a charge of +3 misses being stable by 0.48 eV where it comes nearest. In that state, with one unpaired electron and 44% of the atoms' spin on one Te and one O, it has 1 O at 1.18 Å, where O had 2 Te at 1.88 to 2.13 Å (of which 2 Te are now 2.43 to 2.47 Å away), and lies 0.4 Å off the site, and one O atom has moved 1.8 Å towards the defect's site.", "At a charge of +4 at least one starting structure didn't settle, or rearranged the whole cell, and is left out.", "The levels on the other site are only for information, and are from r²SCAN's energies, counted from HSE06's valence-band top. On O it costs 0.04 eV less in mid-gap, and has (+4/+2) at 1.50 eV; (+2/−2) at 2.38 eV.", "These further numbers aren't settled. Another state at a charge of +4 isn't counted, since the whole cell rearranged. A state at a charge of +1 isn't counted, since a carrier might trap itself more deeply. If they are counted, then by r²SCAN's own states, at +4, +3, +2, +1, 0, −1 and −2, (+4/+2) lies 1.93 eV above the valence-band top, (+2/−2) lies 1.80 eV below the conduction-band bottom and the metastable (+2/+1) lies 1.48 eV below the conduction-band bottom. At a charge of +1 the search for a trapped electron found one that is bound by 1.71 eV, but only 23% of it lies on its leading atom. The distortion that traps the electron costs 0.73 eV, so that its light would peak at 1.72 eV.", "No charge more positive than +4 was calculated, though it may reach one, so a level may be missing, and the formation energy too high. Only the nearest neighbours are listed, so longer bonds may be left out.", "Another form of this crystal is 1 meV per atom lower, so this one may be unstable to a distortion that this supercell can't hold.", "The remaining notes are on the crystal's structure and ground state.", "The crystal's relaxation began in space group P2_12_12_1 with 12 atoms in the primitive cell, and ended within 0.03 Å of the higher symmetry of space group P4_12_12."]}, "run_times": {"this_property": ["Our DFT code, r²SCAN single point, 2 runs (12 atoms): 14 s (75 k-points) and 18 s (216 k-points) on 4 vCPUs (AMD EPYC).", "Our DFT code, HSE06 single point with band energies (12 atoms, 32 k-points, bands at 3 k-points): 34 s on 16 vCPUs (AMD EPYC).", "Our DFT code, r²SCAN single point with band energies (12 atoms, 96 k-points, bands at 4 k-points): 7 s on 4 vCPUs (AMD EPYC).", "Our DFT code, r²SCAN DFPT Γ-point phonons, permittivity and Born charges with their ground state (12 atoms, 75 k-points, further k-points of its own for the field's response): 28 s on 16 vCPUs (AMD EPYC).", "pydefect, finite-size charge corrections, 87 runs: 2 to 4 s each on 4 vCPUs (AMD EPYC), summing to 3.2 min.", "Its runs, timed or not, include those on the perfect crystal, and any on an element, but not those behind its hull of competing phases."]}}